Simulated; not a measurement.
{"formula": "BaAu6In4", "space_group": "P-6", "property": "electric field gradients and quadrupole couplings", "method": {"name": "r²SCAN", "program": "dft", "known_error": "These runs use's own PAW data, which differ from the ground state's."}, "notes": ["The gradients are for atoms at rest. Vzz is the tensor's principal value of largest size. A coupling is the size of eQVzz/h, for the isotope's tabulated quadrupole moment Q (Stone, IAEA, INDC(NDS)-0833, 2021). A site's number counts its element's sites in the structure's order.", "Spin–orbit coupling is left out, which can move the gradients at and beside Au and In. In our tests it moved some heavy elements' by next to nothing, and Bi's in Bi₂Se₃ by over half."], "caution": "Some of these results are doubtful; see the notes after them.", "structure": {"cell": {"a": 7.848, "c": 4.626}, "sites": [["Ba", "1a", 0, 0, 0], ["Au", "3j", 0.4835, 0.0949, 0], ["Au", "3k", 0.1328, 0.4011, 0.5], ["In", "1c", "1/3", "2/3", 0], ["In", "3k", 0.4049, 0.2825, 0.5]], "relaxed_in": "r²SCAN", "starting_structure": "a calculated one from the Alexandria database"}, "values": {"sites": {"Ba": {"Vzz_1e21_V_per_m2": null}, "Au1": {"Vzz_1e21_V_per_m2": 13.3, "asymmetry": 0.24, "Vzz_axis": "at right angles to c", "isotope": "197Au", "quadrupole_coupling_size_MHz": 176, "highest_NQR_line_MHz": 88.7}, "Au2": {"Vzz_1e21_V_per_m2": 7.94, "asymmetry": 0.01, "Vzz_axis": "at right angles to c", "isotope": "197Au", "quadrupole_coupling_size_MHz": 105, "highest_NQR_line_MHz": 52.5}, "In1": {"Vzz_1e21_V_per_m2": -2.89, "asymmetry": 0.0, "isotope": "115In", "quadrupole_coupling_size_MHz": 54.0, "highest_NQR_line_MHz": 9.0}, "In2": {"Vzz_1e21_V_per_m2": -4.59, "asymmetry": 0.38, "isotope": "115In", "quadrupole_coupling_size_MHz": 85.7, "highest_NQR_line_MHz": 14.1}}}, "ground_state": {"method": "r²SCAN", "program": "dft", "energy_above_hull_meV_per_atom": 34, "magnetic_order": "none"}, "notes_on_the_results": {"notes": ["In 10²¹ V/m², Vzz comes out as −0.06 (asymmetry 0.00) at Ba. That isn't given as a value, since it changes much with the k-points.", "At Au2, a coarser mesh of k-points changes the gradient by 10%.", "By Löwdin's projections in the DFT code, Au1's d orbitals hold 9.68 electrons, and dxy + dx²−y² − (dxz + dyz)/2 − dz² is −0.01, with z along the axis of Vzz; Au2's d orbitals hold 9.68 electrons, and dxy + dx²−y² − (dxz + dyz)/2 − dz² is 0.00, with z along the axis of Vzz. These counts move charge from anions to cations, so they compare only between sites with like neighbours, and to about 0.03 electron. A positive imbalance makes Vzz more positive, but uneven p orbitals, which aren't counted, often outweigh it.", "The gradient at Au1 and Au2 is less sure than the known error says. Those of linear gold(I) were 11 to 38% too small, and those of square-planar gold(III) up to 1.9 mm/s off, most of all where the measured one is near zero.", "At In1 and In2, a coarser mesh of k-points may change the gradient by up to a quarter, or by 0.04 × 10²¹ V/m² where it is small."]}, "run_times": {"this_property": ["r²SCAN single point with electric field gradients (11 atoms, 896 k-points): 4.2 min on 4 vCPUs (Intel Xeon).", "r²SCAN single point with electric field gradients on a coarser k-mesh as a check (11 atoms, 539 k-points): 49 s on 4 vCPUs (Intel Xeon).", "r²SCAN single point (11 atoms, 539 k-points): 67 s on 4 vCPUs (AMD EPYC).", "Together these used 24 vCPU-minutes."]}}